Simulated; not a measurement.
{"formula": "Fe3C", "space_group": "Pnma", "property": "relaxed structure and ground state", "method": {"name": "vdW-DF2", "program": "VASP 6.6.1", "in_general": "The crystal is relaxed with density functional theory in VASP, a plane-wave PAW code, using vdW-DF2, a nonlocal van der Waals functional, with spin. DFT starts from a learned potential's guess (PET-MAD or PET-OMat) where that lies near the starting structure, and from the starting structure too where the guess goes far. A few collinear magnetic orders are tried wherever a moment survives, and the relaxation keeps the starting symmetry unless such an order lowers it. All this is at 0 K, for perfectly ordered crystals, without zero-point energy, spin–orbit coupling or a Hubbard U. VASP gives the energies, forces and stresses, and our own optimiser moves the atoms and the cell, with the stress corrected for the finite cutoff.", "caveats": ["This functional's exchange is a GGA's, which makes a magnetic insulator's gap far too narrow, or closes it. In our test rev-vdW-DF2 gave NiCl₂ 1.0 eV, where HSE06 gave 4.2."]}, "notes": ["This functional's exchange is a GGA's, which makes a magnetic insulator's gap far too narrow, or closes it. In our test rev-vdW-DF2 gave NiCl₂ 1.0 eV, where HSE06 gave 4.2."], "structure": {"cell": {"a": 5.125, "b": 6.885, "c": 4.618}, "sites": [["Fe", "4c", 0.0366, 0.25, 0.1693], ["Fe", "8d", 0.1744, 0.0689, 0.6734], ["C", "4c", 0.3746, 0.25, 0.94]], "relaxed_in": "vdW-DF2", "starting_structure": "a measured one from the Crystallography Open Database", "before_relaxation": {"space_group": "Pnma", "cell": {"a": 5.092, "b": 6.741, "c": 4.527}, "sites": [["Fe", "4c", 0.0388, 0.25, 0.1578], ["Fe", "8d", 0.1834, 0.0689, 0.6656], ["C", "4c", 0.3764, 0.25, 0.9426]]}}, "values": {"volume_Å3_per_atom": 10.19, "density_g_per_cm3": 7.32, "formation_energy_eV_per_atom": 0.198, "band_gap_eV": 0.0, "magnetic_order": "ferromagnetic", "net_spin_moment_μB_per_formula_unit": 5.79, "largest_atomic_spin_moment_μB": 1.92}, "measured": ["Measured at an unlisted temperature: a = 5.092 Å, b = 6.741 Å and c = 4.527 Å (Fruchart et al., Journal of Solid State Chemistry, 1984; COD 1008725). The relaxed volume is 4.9% larger. In the measured cell, the relaxed fractional coordinates put every atom within 0.06 Å of its measured place."], "notes_on_the_results": {"notes": ["Relaxed Fe₃C: space group Pnma, 16 atoms in the primitive cell, 10.19 Å³ per atom, 7.32 g/cm³", "Neighbours: Fe1 has 2 C at 1.99 and 2.03 Å (146° apart) and 12 Fe at 2.55 to 2.74 Å. Fe2 has 3 C (1 at 2.03, 1 at 2.05 and 1 at 2.46 Å, the nearest two 99° apart) and 11 Fe at 2.49 to 2.74 Å. C has 8 Fe (6 at 1.99 to 2.05 and 2 at 2.46 Å).", "Formation energy: 0.198 eV per atom, from ferromagnetic bcc Fe (space group Im-3m) and graphite (space group P6_3/mmc).", "Magnetism: ferromagnetic, with a net moment of 5.79 μB per formula unit (μ₀M = 1.655 T). The moments within atomic spheres, whose radii are about 0.4 of each atom's shortest bond and so grow with it, are Fe1 1.92, Fe2 1.91, C −0.14 μB.", "This is the lowest state found from 16 collinear starts. On the structure relaxed from parallel spins, rougher runs with fewer k-points give the states these energies in meV per Fe, by the share of pairs that are opposed: parallel, 0; none of Fe2–Fe2 at 2.49 Å, none of Fe1–Fe2 at 2.55 Å, all of Fe2–Fe2 at 2.58 Å and all at 2.61 Å, +93; all of Fe2–Fe2 at 2.49 Å, half of Fe1–Fe2 at 2.55 Å, none of Fe2–Fe2 at 2.58 Å and none at 2.61 Å, +95. With each relaxed and with the full k-points, the best other state (none of Fe2–Fe2 at 2.49 Å, all of Fe1–Fe2 at 2.55 Å, all of Fe2–Fe2 at 2.58 Å and all at 2.61 Å) lies 80 meV per Fe higher. The list leaves out further states, from +96 up.", "Band gap (vdW-DF2): none, so it is a metal. The density of states at the Fermi level, averaged over about 0.1 eV, is 0.68 per eV per atom. Its spin polarisation is 13%, in favour of the minority spin."]}, "run_times": {"this_calculation": ["VASP, vdW-DF2 single point, 20 runs: from 85 s (16 atoms, 36 k-points, spin-polarised, light settings) to 17 min (16 atoms, 288 k-points, spin-polarised) on 32 vCPUs, summing to 2.1 h.", "The learned potential PET-OMat, finite-difference Hessian to precondition DFT's relaxation, 3 runs (16 atoms): 8 to 11 s each on 4 vCPUs, summing to 27 s.", "VASP, vdW-DF2 relaxation, 3 runs (16 atoms, 120 k-points, spin-polarised, 5 steps): 16 to 26 min each on 32 vCPUs (AMD EPYC), summing to 63 min.", "VASP, vdW-DF2 single point with band energies (16 atoms, 300 k-points, bands at 145 k-points, spin-polarised): 18 min on 32 vCPUs (AMD EPYC).", "Together these used 111 vCPU-hours."]}}